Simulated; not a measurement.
{"property": "segregation of a dopant, solute or vacancy to a planar fault", "host": "Pt", "host_structure": "fcc", "fault": "intrinsic stacking fault on (1 1 1)", "guest": "Ta on a site of Pt", "series": ["Guests on sites of Pt at the intrinsic stacking fault on (1 1 1) in fcc Pt"], "definition": "A segregation energy is that of the cell with the guest at a site, less that with it at the reference, 12.6 Å from the fault's middle. A negative one means that the fault binds the guest.", "method": "r²SCAN, with plane waves and PAW, in a fixed periodic cell of 132 sites, in which the faults lie 25 Å apart and the guest 9.7 Å from its images. The learned potential PET-MAD, which knows no charge, relaxed 15 starts, with the guest or its neighbours pushed off each site. r²SCAN relaxed every atom, from each ideal site, keeping each start's symmetry. The plane waves faded out smoothly about a cutoff of 570 eV, with Gaussian smearing of 0.2 eV, and energies are taken to zero width. It was relaxed on 4×4×1 k-points, and its energy is on 7×7×2. The DFT code's search for lower electronic states ran on each final structure, on the coarser mesh, and included magnetic ones. PBEsol and RPBE repeated the main sites as single points on r²SCAN's structures, at 330 and 330 eV. The structures were scaled by 0.994 for PBEsol and 1.013 for RPBE, which brings the pure host to that functional's own volume. There is no spin–orbit coupling, and no vibration or temperature. Neighbours are listed out to 3.40 Å, or to 1.22 times the nearest one's distance if that is more.", "known_errors": "No segregation energy has been checked directly. The changes that they imply in an intrinsic fault's energy missed their check against four measured alloys of Cu and Ag, with 5 to 10% of solute: all fell, as measured, but the median error was 75% (8 mJ/m²), and the three of Cu fell too far. Wider or longer cells, or denser k-meshes, moved the energies of ten substitutional solutes in nonmagnetic elemental metals by 0.005 eV (5%) on average, and at most by 0.02. Larger cells weren't tried in compounds. A search with three times the starts and no symmetry changed one of 13 cases drawn at random, none of them an interstitial, by over 0.01 eV. That was Ni in TiN, by 0.06, which can leave its site in several directions. A metal's expansion is an estimate, corrected by the finer mesh's stress and a guessed stiffness, and can differ by 0.05 Å from its relaxed structure's.", "segregation_energy_on_the_site_nearest_the_fault's_middle_eV": {"r2SCAN": -0.077, "PBEsol": -0.094, "RPBE": -0.074}, "agreement": "The methods agree on the sign. They span 0.02, or 24% of their mean size.", "lowest_site_near_the_fault": {"height_ang": -3.46, "segregation_energy_eV": {"r2SCAN": -0.079, "PBEsol": -0.084, "RPBE": -0.073}}, "sites": [{"height_ang": -1.17, "segregation_energy_eV": {"r2SCAN": -0.077, "PBEsol": -0.094, "RPBE": -0.074}, "r2SCAN": {"without_the_guest": {"stacking": "hexagonal", "neighbours_ang": "6 Pt at 2.787, 3 Pt at 2.806, 3 Pt at 2.832", "bader_charge_e": -0.01}, "neighbours_ang": "6 Pt at 2.758, 3 Pt at 2.765, 3 Pt at 2.770", "move_off_the_site_ang": 0.04, "bader_charge_e": 1.92, "segregation_on_the_coarser_mesh_eV": -0.04}}, {"height_ang": -3.46, "segregation_energy_eV": {"r2SCAN": -0.079, "PBEsol": -0.084, "RPBE": -0.073}, "r2SCAN": {"without_the_guest": {"stacking": "cubic", "neighbours_ang": "3 Pt at 2.781, 6 Pt at 2.787, 3 Pt at 2.806", "bader_charge_e": 0.01}, "neighbours_ang": "9 Pt at 2.751, 3 Pt at 2.770", "move_off_the_site_ang": 0.06, "bader_charge_e": 1.93, "segregation_on_the_coarser_mesh_eV": -0.081}}, {"height_ang": -5.73, "segregation_energy_eV": {"r2SCAN": -0.038}, "r2SCAN": {"without_the_guest": {"stacking": "cubic", "neighbours_ang": "6 Pt at 2.783, 6 Pt at 2.787", "bader_charge_e": 0.0}, "neighbours_ang": "3 Pt at 2.738, 9 Pt at 2.752", "move_off_the_site_ang": 0.01, "bader_charge_e": 1.93, "segregation_on_the_coarser_mesh_eV": -0.063}}, {"height_ang": -10.28, "segregation_energy_eV": {"r2SCAN": 0.008}, "r2SCAN": {"without_the_guest": {"stacking": "cubic", "neighbours_ang": "12 Pt at 2.787", "bader_charge_e": 0.0}, "neighbours_ang": "6 Pt at 2.747, 6 Pt at 2.753", "move_off_the_site_ang": 0.0, "bader_charge_e": 1.92, "segregation_on_the_coarser_mesh_eV": 0.006}}, {"height_ang": -12.56, "role": "the reference", "stands_at_eV": 0.0, "r2SCAN": {"without_the_guest": {"stacking": "cubic", "neighbours_ang": "12 Pt at 2.787", "bader_charge_e": 0.0}, "neighbours_ang": "12 Pt at 2.750", "move_off_the_site_ang": 0.0, "bader_charge_e": 1.92}}], "change_in_the_fault's_energy_for_each_percent_of_those_sites_mJ_per_m2": {"about": "It's an estimate for dilute guests spread at random, with no segregation. One part sums the energies on the 6 atomic planes of Pt nearest the fault, and is uncertain by about 1.1, from the reference alone. The other is from the fault's own stress, as each per cent changes the lattice by +0.032%, taken as alike along all axes.", "r2SCAN": -8.0, "its_parts": {"from_the_sites": -9.3, "from_the_lattice": 1.3}}, "relaxation_volume_at_the_reference_from_the_cell's_pressure_r2SCAN_ang3": 1.5, "clean_fault_r2SCAN": {"energy_mJ_per_m2": 336, "expansion_along_the_normal_ang": 0.08, "volume_for_each_site_ang3": 15.36}, "perfect_crystal_r2SCAN": {"space_group": "Fm-3m (225)", "unstrained_cell_to_which_the_indices_refer": {"a_ang": 3.942, "b_ang": 3.942, "c_ang": 3.942, "alpha": 90.0, "beta": 90.0, "gamma": 90.0}, "bulk_modulus_at_fixed_shape_and_sites_GPa": 271}, "structures_r2SCAN": {"about": "The atoms are those nearest the guest, in Å from it, with z along the fault's normal.", "cell_ang": [[8.361, -4.827, 0.0], [0.0, 9.655, 0.0], [0.0, 0.0, 25.116]], "at_a_height_of_-1.17_ang": ["Ta 0.000 0.000 0.000", "Pt 1.370 2.393 -0.035", "Pt 2.758 -0.010 -0.035", "Pt -1.387 -2.384 -0.035", "Pt 1.387 -2.384 -0.035", "Pt -2.758 -0.010 -0.035", "Pt -1.370 2.393 -0.035", "Pt 1.397 0.807 2.246", "Pt 0.000 -1.613 2.246", "Pt -1.397 0.807 2.246", "Pt 1.371 0.792 -2.272", "Pt 0.000 -1.584 -2.272", "Pt -1.371 0.792 -2.272", "Pt -2.799 -1.616 2.293", "Pt 2.799 -1.616 2.293", "Pt 0.000 3.232 2.293", "Pt -2.815 -1.625 -2.341", "Pt 2.815 -1.625 -2.341", "Pt 0.000 3.250 -2.341", "Pt 0.000 0.000 4.568", "Pt 4.169 2.407 -0.049", "Pt 0.000 -4.814 -0.049", "Pt -4.169 2.407 -0.049", "Pt 1.398 -4.025 2.281", "Pt -2.786 3.223 2.281", "Pt 2.765 3.212 -2.345", "Pt 4.164 0.788 -2.345", "Pt -1.399 -4.000 -2.345", "Pt 1.399 -4.000 -2.345", "Pt -4.164 0.788 -2.345"], "at_the_reference": ["Ta 0.000 0.000 0.000", "Pt 1.375 0.794 -2.242", "Pt -1.375 -0.794 2.242", "Pt 1.375 -0.794 2.242", "Pt 0.000 -1.588 -2.242", "Pt 0.000 1.588 2.242", "Pt -1.375 0.794 -2.242", "Pt 1.376 2.384 0.000", "Pt 2.752 0.000 0.000", "Pt -1.376 -2.384 0.000", "Pt 1.376 -2.384 0.000", "Pt -2.752 0.000 0.000", "Pt -1.376 2.384 0.000", "Pt 2.814 1.625 2.284", "Pt -2.814 -1.625 -2.284", "Pt 0.000 -3.250 2.284", "Pt 2.814 -1.625 -2.284", "Pt -2.814 1.625 2.284", "Pt 0.000 3.250 -2.284", "Pt -4.166 -0.789 2.273", "Pt 2.767 3.213 -2.273", "Pt -2.767 -3.213 2.273", "Pt 4.166 0.789 -2.273", "Pt -1.399 -4.002 -2.273", "Pt 2.767 -3.213 2.273", "Pt 1.399 -4.002 -2.273", "Pt 4.166 -0.789 2.273", "Pt -4.166 0.789 -2.273", "Pt -1.399 4.002 2.273", "Pt -2.767 3.213 -2.273"]}, "run_times": ["r²SCAN relaxation of the perfect crystal, in the DFT code (1 atoms): 16 s on 8 vCPUs (AMD EPYC).", "r²SCAN relaxation of a fault, with single points of it and of the perfect crystal, in the DFT code (11 atoms): 445 s on 16 vCPUs (AMD EPYC).", "a search of a guest's sites and forms on the learned potential PET-MAD (132 atoms): 90 s on 16 vCPUs (AMD EPYC).", "r²SCAN runs of the wide cell without a guest, in the DFT code, 2 runs (132 atoms): 102 to 540 s each on 16 vCPUs (AMD EPYC, AMD EPYC 9755).", "r²SCAN relaxation and single point of a guest at one site, in the DFT code, 5 runs (132 atoms): 2,116 to 5,086 s each on 16 vCPUs (AMD EPYC, AMD EPYC 9755, Intel Xeon).", "PBEsol search for the perfect crystal's volume, in the DFT code (1 atoms): 5 s on 8 vCPUs (AMD EPYC).", "PBEsol single points on r²SCAN's structures, in the DFT code, 3 runs (132 atoms): 342 to 1,022 s each on 16 vCPUs (AMD EPYC, Intel Xeon).", "RPBE search for the perfect crystal's volume, in the DFT code (1 atoms): 5 s on 8 vCPUs (AMD EPYC).", "RPBE single points on r²SCAN's structures, in the DFT code, 3 runs (132 atoms): 380 to 1,985 s each on 16 vCPUs (AMD EPYC, Intel Xeon)."]}